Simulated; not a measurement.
{"formula": "Nb12MoSn3", "space_group": "Pmmm", "property": "Bader charges", "method": {"name": "r²SCAN, with Bader's analysis of the density", "program": "our DFT code", "known_error": "In our tests on over 100 crystals, our DFT code's and VASP's mean charges of an element differed by 0.01 e in the median, and by about 0.3 e at most, in perchlorates, where our DFT code's match a calculation with all the electrons."}, "notes": ["Sites are numbered by element in the order of the structure's list, and are given only where an element's atoms differ by 0.05 e or more.", "A Bader charge is not an oxidation state: in a salt it's usually smaller, and in an alloy it also counts how the atoms share the space.", "Our own script averages the atoms' charges, and gives any maximum of the density on a bond between two like atoms of a non-metal or metalloid to those atoms.", "Electrons between the atoms, as in an electride, count as an atom's unless the density has a maximum there.", "The values leave out spin–orbit coupling."], "values": {"mean_charges_e": {"Nb": 0.33, "Mo": -0.89, "Sn": -1.01}, "charges_of_unlike_sites_e": {"Sn1": -0.97, "Sn2": -1.03}, "mean_basin_volumes_Å3": {"Nb": 17.2, "Mo": 20.2, "Sn": 22.5}}, "structure": {"cell": {"a": 5.273, "b": 5.287, "c": 10.543}, "sites": [["Nb", "2i", 0.2588, 0, 0], ["Nb", "2j", 0.249, 0, 0.5], ["Nb", "2r", 0, 0.5, 0.1175], ["Nb", "2r", 0, 0.5, 0.3715], ["Nb", "4v", 0.5, 0.2575, 0.2434], ["Mo", "1f", 0.5, 0.5, 0], ["Sn", "1h", 0.5, 0.5, 0.5], ["Sn", "2q", 0, 0, 0.25]], "relaxed_in": "r²SCAN", "starting_structure": "a calculated one from the Alexandria database"}, "ground_state": {"method": "r²SCAN", "program": "our DFT code", "energy_above_hull_meV_per_atom": 0, "magnetic_order": "none"}, "run_times": {"this_property": ["Our DFT code, r²SCAN single point with Bader charges (16 atoms, 294 k-points): 27 s on 16 vCPUs (AMD EPYC)."]}}